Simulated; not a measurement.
{"formula": "TmCd", "space_group": "Pm-3m", "property": "sound speeds, the Debye temperature, and rough estimates of the thermal conductivity", "method": {"name": "Christoffel's equation for sound, starting from the crystal as relaxed in BLYP", "program": "dft", "run_in": "BLYP", "by_quantity": ["Debye temperature, longitudinal speed of sound, transverse speed of sound: BLYP, from the elastic constants"], "in_general": "The elastic constants, from strained cells in the ground state's own method, give the speeds and the Debye temperature. Cahill's model gives the conductivity of a glass, and Slack's formula a rough one for the crystal, with no scattering calculated and the anharmonicity guessed from Poisson's ratio. In our test on 51 measured crystals, with r²SCAN's elastic constants, Slack's was typically off by a factor of 2.6, either way. The ground state's own program gives the stresses. Our own scripts fit the elastic constants to them, and apply the published formulas.", "caveats": ["Our PAW files hold the 4f electrons of Tm in the core, as those of a trivalent ion, so its 4f moments and levels are left out unless a method treats that shell by name."]}, "values": {"longitudinal_sound_speed_of_a_polycrystal_in_km/s": 3.1, "shear_sound_speed_of_a_polycrystal_in_km/s": 1.61, "Debye_mean_of_the_sound_speeds_in_km/s": 1.77, "highest_sound_speed_in_any_direction_in_km/s": 3.39, "lowest_sound_speed_in_any_direction_in_km/s": 1.16, "acoustic_impedance_of_a_polycrystal_in_MRayl": 27.5, "Debye_temperature_from_the_elastic_constants_in_K": 177, "least_lattice_thermal_conductivity_at_300_K_by_Cahill's_model_in_W/(m_K)": 0.39, "lattice_thermal_conductivity_at_300_K_by_Slack's_formula_in_W/(m_K)": null}, "structure": {"cell": {"a": 3.748}, "sites": [["Tm", "1a", 0, 0, 0], ["Cd", "1b", 0.5, 0.5, 0.5]], "relaxed_in": "BLYP", "starting_structure": "a measured one from the Crystallography Open Database"}, "notes_on_the_results": {"notes": ["Sound, from the elastic constants by the DFT code's BLYP: in a polycrystal 3.10 km/s lengthwise and 1.61 in shear, from a bulk modulus of 54.5 GPa, a shear modulus of 23.0 GPa and a density of 8.87 g/cm³. Its acoustic impedance is 27.5 MRayl.", "The three waves' speeds in km/s are 2.82, 2.01 and 2.01 along a. Over all directions they range from 1.16 to 3.39.", "Debye temperature: 177 K, from a mean speed of 1.77 km/s, which is over the single crystal's directions and weights the slowest waves most.", "Cahill's model gives 0.39 W/(m K) at 300 K for the conductivity that its lattice would have as a glass, which is roughly the least that it could have.", "In BLYP it is a metal, whose electrons carry and scatter heat, so Slack's estimate is left out."]}, "run_times": {"this_calculation": ["BLYP relaxation in a fixed cell for the elastic constants, 2 runs (2 atoms, 22×22×22 k-mesh, 1 step): 5 s each on 16 vCPUs (AMD EPYC)."]}}